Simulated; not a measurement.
{"formula": "Co2HfSi", "space_group": "Fm-3m", "property": "magnetocrystalline anisotropy and orbital moments", "method": {"name": "r²SCAN with spin–orbit coupling, by second variation with a local stand-in for r²SCAN's exchange–correlation kernel in the spins' response", "program": "dft", "known_error": "We haven't tested its orbital moments against measurements."}, "notes": ["Orbital moments are means over a site's atoms, within atomic spheres, in second variation, and positive where parallel to the atom's spin.", "The finest k-mesh has 729 points, with 42 empty bands and a smearing of 0.1 eV.", "The remaining notes are on the crystal's structure and ground state.", "r²SCAN puts the magnetic metals Cr, Fe and Co too low in energy beside many of their compounds, so one that has been made can seem unstable, most of all where that element is among its competing phases.", "r²SCAN can give a metal moments that are too large, or that the real one lacks, and can choose the wrong order."], "structure": {"cell": {"a": 5.919}, "sites": [["Co", "8c", 0.25, 0.25, 0.25], ["Hf", "4a", 0, 0, 0], ["Si", "4b", 0.5, 0.5, 0.5]], "relaxed_in": "r²SCAN", "starting_structure": "a calculated one from the Alexandria database"}, "values": {"anisotropy_constant_MJ_per_m3": null, "spin_magnetisation_T": 0.45, "orbital_moments_μB": {"spins along a": {"Co": 0.043, "Hf": -0.007}}}, "ground_state": {"method": "r²SCAN", "program": "dft", "energy_above_hull_meV_per_atom": 70, "magnetic_order": "ferromagnetic"}, "notes_on_the_results": {"notes": ["Spin–orbit coupling is added to the collinear state by second variation. In r²SCAN the spin moments within atomic spheres are Co 1.18, Hf −0.11, Si 0.03 μB.", "The crystal and its order are cubic, so to second order in the coupling no direction is favoured. The fourth-order constant that is left isn't calculated. In a metal it is usually some hundredths of a MJ/m³, but can be much more where an atom has a large orbital moment."]}, "run_times": {"this_property": ["r²SCAN single point with force-theorem magnetic anisotropy (4 atoms, 9×9×9 k-mesh, spin-polarised): 9 s on 4 vCPUs (AMD EPYC)."]}}